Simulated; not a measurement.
{"step": "CH2C(C)O* → CHC(C)O* + H*", "face": "RuAl(110)", "about": "Part of a network of reactions for the thermal atomic layer deposition of RuAl on itself. The slab was cut from the crystal at rev-vdW-DF2's lattice (a = 2.993 Å), and is 6.3 Å thick, with its lowest 50% of atoms held and Al and Ru outermost. In rev-vdW-DF2 its surface energy is 42% above that of the lowest face that was tried, (100), at chemical potentials midway between those of the film's equilibria with its two neighbouring solids. In rev-vdW-DF2's tests of this slab with Cl, CO and an adatom, a finer k-mesh than the energies' moved an energy of adsorption by up to 0.007 eV (0.4%), a wider cell (where the site was the same) by 0.01 eV (0.6%), and more held layers by 0.05 eV (2.7%), where the percentages are of those energies' mean size. The clean slab has no moment in rev-vdW-DF2, but r²SCAN+rVV10 has a magnetic state that is 1 meV an atom lower, which isn't used.", "method": "Plane-wave PAW DFT in our DFT code. rev-vdW-DF2 made the structures and vibrations, from starts that learned potentials proposed, and r²SCAN+rVV10, optB88-vdW and RPBE are single points on those structures. optB88-vdW is close kin to rev-vdW-DF2, so their agreement shows little, and RPBE has no dispersion, so it binds large fragments too weakly. A star marks what is adsorbed. Each fragment is alone in its cell on a clean face, where a film that grows is crowded and rough. Energies are electronic, with no zero-point energy unless they say so. The slab is Al32Ru32, with its lowest 32 atoms held, in a cell of 1.01 nm² by 22.5 Å, with a dipole correction. Its k-mesh is 2×2 shifted for structures and 3×3 for energies, which are extrapolated from a Gaussian smearing of 0.2 eV. Each energy had a search for lower electronic states. rev-vdW-DF2's also tested for a magnet, and the other methods have spin only where it found one. Wavenumbers are with the slab held still, so by the reduced mass the stretch of a bond to one of its atoms is too low, by up to about half where that atom is much the lighter. Reactants and products are each at their lowest found, and apart, from runs that aren't among those timed here. Atoms count as bonded within 1.22 times the sum of their covalent radii plus 0.1 Å, and hollows of different stacking aren't told apart.", "search": "The learned potential PET-MAD began 18 scans and 40 guesses with the bonds half made, and refined the lowest, which it also tried at 24 other places. Another learned potential climbed from 32 copies of the lowest tops. DFT tried 3 of the lowest paths, and a lower one may exist. Moves between sites and conformers are taken to be faster than the step. One calculator jumped between all these structures, which is the likely cause of any warning on its trajectory's energy.", "known_errors": ["Against 15 barriers of small molecules on Ru, Rh, Ir and NiAl, derived from measurements (three are those of functionals that match molecular beams, one of them RPBE), the mean absolute error was 0.41 eV (46% of the mean size) in rev-vdW-DF2, 0.50 (55%) in r²SCAN+rVV10, 0.35 (39%) in optB88-vdW and 0.16 (18%) in RPBE. On average rev-vdW-DF2 put the 7 from the gas 0.56 eV (77%) too low, the 5 splittings on the surface 0.29 eV (31%) too low and the 3 recombinations 0.28 eV (22%) too high. In rev-vdW-DF2, 29 differences between them of over 0.2 eV (0.87 on average) were 58% off, and 86% had the right sign. So rev-vdW-DF2 missed our pass mark (0.2 eV and 25%, with differences under 50% off and 85% right in sign). RPBE met it. Trends between faces are barely tested. No measured case had a halogen, a precursor or a large ligand, or was on Mo or a silicide.", "A random 162 steps were searched again on PET-MAD alone, about three times as hard and from another seed. In rev-vdW-DF2 its top was over 0.1 eV lower (about 14% of a typical barrier) in 24, and that much higher in 11. Only 10 of the lower ones were converged saddles that lead to the products, and those were at most 0.5 eV lower.", "As a test of the program alone, VASP made r²SCAN+rVV10 single points on the same structures for 1099 steps of smaller fragments without spin. Its barriers differed from our DFT code's by a mean 0.004 eV (0.6% of their mean size), and by at most 0.03."], "outcome": "The top is a saddle that was converged on DFT's forces, with a negative curvature along its mode. DFT relaxations from its two sides gave the structures before and after it. Those could stop at 0.05 eV/Å, so either may be a shelf and no true minimum.", "top_above_the_reactants_eV": {"rev-vdW-DF2": 1.18, "r²SCAN+rVV10": 1.14, "optB88-vdW": 1.29, "RPBE": 1.43, "range": "0.29 eV, 23% of their mean size (0.15 eV without RPBE)"}, "reaction_energy_eV": {"rev-vdW-DF2": 0.42, "r²SCAN+rVV10": 0.27, "optB88-vdW": 0.51, "RPBE": 0.29, "range": "0.24 eV, 64% of their mean size (0.24 eV without RPBE)", "signs": "agree"}, "rates": {"about": "By transition-state theory, at kT/h over the highest in free energy of the top and the two sides, with no tunnelling, diffusion or count of equivalent paths. Where two fragments meet, a constant is per site, and is to be multiplied by both coverages. The adsorbate's atoms vibrate harmonically on a rigid slab, with imaginary modes and those under 50 cm⁻¹ raised to that, which understates the entropy of what is loosely bound.", "°C": [200, 300, 400], "forward": {"rev-vdW-DF2_zero_point_change_to_the_top_eV": -0.22, "rev-vdW-DF2_prefactor_over_the_top_at_300_°C_per_s": "4.7e+12", "log10_rate_constant_per_s": {"rev-vdW-DF2": [2.3, 4.1, 5.5], "r²SCAN+rVV10": [2.8, 4.6, 5.8], "optB88-vdW": [1.2, 3.3, 4.7], "RPBE": [-0.4, 2.0, 3.6], "range": [3.2, 2.6, 2.2], "range_without_RPBE": [1.6, 1.3, 1.1]}}, "backward": {"rev-vdW-DF2_zero_point_change_to_the_top_eV": -0.02, "rev-vdW-DF2_prefactor_over_the_top_at_300_°C_per_s": "2.4e+12", "log10_rate_constant_per_s": {"rev-vdW-DF2": [4.4, 5.8, 6.8], "r²SCAN+rVV10": [3.3, 4.9, 6.0], "optB88-vdW": [4.3, 5.7, 6.7], "RPBE": [0.4, 2.5, 4.0], "range": [4.0, 3.3, 2.8], "range_without_RPBE": [1.1, 0.9, 0.8]}}}, "in_rev-vdW-DF2": {"apart": {"CH2C(C)O*": "C to 1 Al and 2 Ru; C to 1 Al and 1 Ru; C to 1 Ru; O to 1 Al", "CHC(C)O*": "C to 1 Al and 2 Ru (×2); C to 1 Al", "H*": "H to 2 Ru"}, "along_the_path": {"before": {"eV_against_the_top_on_the_structures_mesh": -0.64, "parting_C3–H5_Å": 1.1, "bonded": "C to 1 Al and 2 Ru; C to 1 Al; C to 1 Al and 1 Ru; O to 1 Al and 1 Ru"}, "top": {"eV_against_the_top_on_the_structures_mesh": 0.0, "parting_C3–H5_Å": 1.66, "bonded": "C to 1 Al and 2 Ru (×2); C to 1 Al; H to 1 Ru; O to 1 Al and 1 Ru"}, "after": {"eV_against_the_top_on_the_structures_mesh": -0.59, "parting_C3–H5_Å": 2.79, "bonded": "C to 1 Al and 2 Ru (×2); C to 1 Al; H to 2 Ru; O to 1 Al and 1 Ru"}}, "at_the_top": {"bonds_to_the_slab_Å": {"C1–Ru(s)": [1.97, 2.06], "C1–Al(s)": [2.13], "C2–Al(s)": [2.19], "C3–Ru(s)": [2.1, 2.51], "C3–Al(s)": [2.13], "H5–Ru(s)": [1.66], "O6–Al(s)": [1.91], "O6–Ru(s)": [2.27]}, "own_bonds_Å": {"C1–C2": 1.43, "C2–C3": 1.47, "C3–H4": 1.11, "C2–O6": 1.39}, "bader_charge_e": -1.96, "bader_charges_e": {"C1": -0.67, "C2": 0.38, "C3": -0.51, "H4": 0.07, "H5": -0.04, "O6": -1.19}, "work_function_eV": {"clean": 4.91, "with_it": 4.95}, "d_band_centre_of_the_bonded_atoms_when_clean_eV": -0.83, "largest_move_of_a_slab_atom_Å": 0.33, "wavenumbers_cm-1": "839i 188 290 325 352 403 447 466 516 579 604 657 857 1016 1084 1155 1796 2820", "structure_Å": "C1 0.00 0.00 1.23; C2 0.46 -1.28 1.68; C3 1.82 -1.78 1.48; H4 2.61 -1.35 2.14; H5 1.67 -3.42 1.70; O6 -0.59 -2.18 1.62; Al(s) 1.24 -0.78 -0.31; Ru(s) 0.26 1.59 0.09; Ru(s) -1.54 -0.78 0.11; Ru(s) 3.69 -0.90 0.05; Ru(s) 2.09 -3.33 0.10; Al(s) -0.51 -3.33 0.10"}}, "run_times": ["a search for a fragment's poses with the learned potential PET-MAD (70 atoms): 328 s on 16 vCPUs (Intel Xeon).", "a search for a step's saddles with the learned potential PET-MAD (70 atoms): 437 s on 16 vCPUs (AMD EPYC).", "rev-vdW-DF2 search for a saddle and its ends in our DFT code, with the learned potential PET-MAD choosing the steps (70 atoms): 727 s on 16 vCPUs (Intel Xeon).", "rev-vdW-DF2 relaxation of a slab in our DFT code (64 atoms): 22 s on 16 vCPUs (AMD EPYC).", "rev-vdW-DF2 single point on a slab in our DFT code, with a search for lower electronic states, 3 runs (64 to 70 atoms): 40 to 566 s each on 16 vCPUs (Intel Xeon).", "r²SCAN+rVV10 single point on a slab in our DFT code, with a search for lower electronic states, 2 runs (64 to 70 atoms): 60 to 140 s each on 16 vCPUs (AMD EPYC, Intel Xeon).", "optB88-vdW single point on a slab in our DFT code, with a search for lower electronic states, 2 runs (64 to 70 atoms): 23 to 61 s each on 16 vCPUs (AMD EPYC, Intel Xeon).", "RPBE single point on a slab in our DFT code, with a search for lower electronic states, 2 runs (64 to 70 atoms): 20 to 22 s each on 16 vCPUs (AMD EPYC, Intel Xeon).", "searches for saddles and their ends with a learned potential, and not DFT (70 atoms): 20 s on one shared H100.", "rev-vdW-DF2 force constants of an adsorbate by finite differences in our DFT code (70 atoms): 428 s on 16 vCPUs (Intel Xeon)."]}